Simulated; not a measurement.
{"material": "amorphous Si₅₂B₂₈Ge₁₂Sr₈ oxide", "nominal_atomic_percent": {"B": 10.07, "Ge": 4.32, "O": 64.03, "Si": 18.71, "Sr": 2.88}, "how_its_cells_were_made": "The learned potential PET-MAD-S 1.6 cooled 6 melts of about 100 atoms (starting temperature 4000 to 4500 K) at 110 to 120 K/ps, with its pressure corrected to DFT's, to 45% of their starting temperature, and then to 300 K in a few ps. VASP, in r²SCAN+rVV10 without spin, then relaxed each glass's atoms and volume at 0 K. Springs kept the hot anions from pairing. So fast a quench leaves more disorder than a real glass has, and the composition may really crystallise or unmix.", "cell": "Number 3 of 6. One cell's values scatter about the glass's.", "atoms_in_the_cell": {"B": 10, "Ge": 4, "O": 64, "Si": 19, "Sr": 3}, "structure": {"method": "A learned potential's quench, last relaxed in r²SCAN+rVV10 by our DFT code.", "cubic_cell_side_angstrom": 11.167, "positions_angstrom": {"B": [[6.26, 7.59, 0.96], [2.34, 3.38, 7.48], [1.18, 6.02, 4.54], [5.06, 5.45, 0.29], [0.62, 4.01, 0.72], [7.88, 10.95, 6.57], [6.95, 3.03, 7.07], [8.12, 2.7, 9.25], [4.61, 3.82, 6.83], [3.26, 10.13, 8.7]], "Ge": [[8.7, 6.78, 1.14], [9.06, 1.6, 4.8], [6.67, 3.44, 4.75], [2.52, 1.66, 9.55]], "O": [[6.58, 11.07, 6.7], [7.48, 7.67, 0.27], [7.53, 2.07, 4.11], [10.85, 9.35, 5.72], [5.78, 8.81, 1.39], [0.74, 9.46, 0.53], [1.47, 1.02, 10.77], [2.49, 6.3, 4.15], [9.58, 7.51, 7.34], [5.64, 6.42, 1.2], [8.88, 5.22, 0.42], [4.92, 4.29, 8.14], [5.59, 4.1, 0.34], [8.0, 6.72, 2.73], [10.22, 2.87, 5.11], [4.65, 4.94, 5.87], [10.2, 5.92, 9.37], [1.99, 5.27, 9.77], [5.19, 6.07, 10.1], [0.87, 6.88, 7.87], [2.24, 8.81, 5.01], [3.45, 2.94, 6.82], [5.97, 1.48, 11.09], [3.19, 0.39, 8.57], [6.89, 6.31, 5.12], [1.05, 5.28, 1.01], [8.84, 0.75, 6.29], [5.71, 2.8, 6.36], [10.38, 5.02, 6.82], [3.68, 1.69, 4.13], [3.74, 2.65, 10.27], [2.22, 7.45, 11.16], [0.44, 8.95, 3.09], [5.86, 4.25, 3.56], [7.73, 3.77, 6.23], [4.57, 7.5, 5.28], [10.31, 7.44, 1.25], [3.4, 9.66, 0.63], [4.21, 9.57, 7.99], [4.52, 10.8, 2.66], [10.72, 1.0, 1.34], [1.24, 3.0, 1.4], [9.6, 0.48, 3.6], [3.62, 5.31, 0.75], [8.76, 3.9, 9.24], [3.7, 8.28, 2.89], [8.06, 0.74, 1.33], [2.28, 9.53, 9.49], [2.11, 0.68, 2.17], [3.49, 6.59, 8.14], [1.65, 2.63, 8.39], [7.28, 10.52, 10.24], [8.86, 7.95, 4.85], [4.18, 2.19, 1.65], [9.57, 9.85, 1.73], [8.39, 1.79, 10.18], [0.35, 7.03, 4.87], [5.9, 6.65, 7.5], [10.87, 3.75, 10.91], [1.95, 4.66, 7.24], [8.42, 9.67, 6.85], [0.71, 4.75, 4.6], [9.24, 5.28, 4.47], [7.17, 2.48, 8.26]], "Si": [[2.27, 5.86, 0.09], [7.41, 0.72, 10.97], [4.89, 5.85, 8.57], [5.5, 6.34, 5.92], [4.92, 2.64, 0.24], [2.07, 5.89, 8.28], [9.69, 4.69, 10.29], [3.64, 1.02, 2.69], [9.43, 0.28, 1.99], [9.45, 8.64, 6.19], [8.25, 6.56, 4.29], [4.36, 9.38, 1.89], [10.86, 8.91, 1.64], [10.37, 4.47, 5.3], [10.52, 6.29, 7.83], [0.65, 8.63, 4.65], [3.29, 7.75, 4.34], [1.09, 1.38, 1.13], [2.14, 9.04, 11.01]], "Sr": [[3.54, 4.11, 3.19], [4.34, 0.53, 6.27], [6.51, 9.19, 8.57]]}}, "density": {"method": "The volume that VASP's r²SCAN+rVV10 gave after the learned potential's quench.", "known_error": "It was 4% from the measured density (root mean square) in 45 oxide glasses and dense films.", "g_per_cm3": 2.65}, "thermal_conductivity": {"method": "Calculated by the harmonic theory of Allen and Feldman, in r²SCAN+rVV10 without spin, by our plane-wave PAW DFT code. That relaxed the cell's atoms again at its volume, to 0.003 eV/Å, and found its force constants by perturbation theory, at 500 eV and Γ. They were interpolated to 4×4×4 wavevectors, with the long-ranged forces of the Born charges. A mode's diffusivity sums its couplings to the others by the heat flux, and we gave that sum's delta function a Gaussian's standard deviation of 1.5 meV, which is four spacings of the lower half of the modes. The modes have Bose–Einstein statistics, and the structure is frozen at every temperature. Anharmonicity, the long free paths of sound waves, any electrons' heat and a film's interfaces are left out.", "known_error": "It usually reads low, and it failed its check on films. For about 55 bulk oxide glasses at room temperature, it gave a median 0.8 of the measured value, and 0.65 to 1.1 for eight in ten. About a quarter of those were measured as diffusivities, which we multiplied by our own heat capacities. For 19 oxide and nitride films the median was 0.8 too, but that range was 0.5 to 1.6, and it predicted the changes between one laboratory's films no better than assuming none. In–Zn and In–Ga–Zn oxides read 0.45 to 0.75, and no oxide of Hf or Zr could be checked. Other temperatures are nearly unchecked, and the cold values can be much lower still, as Si₃N₄'s was at 100 K.", "at_300_k_w_per_m_k": 0.667, "along_x_y_and_z_at_300_k_w_per_m_k": [0.761, 0.643, 0.596], "by_temperature_w_per_m_k": {"100 K": 0.365, "150 K": 0.484, "200 K": 0.564, "250 K": 0.623, "300 K": 0.667, "400 K": 0.73, "500 K": 0.772, "600 K": 0.8}}, "dielectric_response": {"method": "Perturbation theory in r²SCAN+rVV10 by our DFT code, on a shifted 2×2×2 mesh, with the ions' part from the harmonic modes at Γ. One soft mode can dominate that part in a cell.", "known_error": "These weren't themselves checked against measurements. In 356 oxide cells both constants were a median 2% above those of a method in VASP, whose static constant erred by about 25% against measured oxides. That one was 1.6 to 1.8 times too high for five of nine films with much La or Zr, and only 0.4 to 0.6 of the four highest measured constants, those of Nb₂O₅, SrTa₂O₆, LaLuO₃ and a bismuth borate.", "electronic_dielectric_constant": 2.33, "static_dielectric_constant": 4.93, "mean_born_charges_e": {"B": 2.19, "Ge": 3.13, "O": -1.62, "Si": 3.25, "Sr": 2.43}}, "run_times": ["r²SCAN+rVV10 relaxation, perturbation theory with a field and Allen–Feldman sums in our DFT code (100 atoms): 430 s on 16 vCPUs (AMD EPYC)."]}